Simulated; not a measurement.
{"formula": "ZrV2", "space_group": "P6_3/mmc", "property": "surface energy and work function", "of": {"face": "(1 0 -1 0)", "termination": "Zr2V, with 2 V at 0.75 Å beneath it as cut"}, "method": {"name": "r²SCAN on a slab", "program": "dft", "known_error": "In our r²SCAN tests on four faces of Fe and Ni, work functions were 0.25 to 1.0 eV too low, and Fe's mean surface energy matched measurement; other magnets' are untested."}, "notes": ["Those differ slightly, which adds to the error of any difference between the runs, and can by itself fail a check.", "The surface stress is rough: in our test on one face of a metal, it went from 0.8 to 1.9 N/m with the mesh and the thickness.", "The moments are sizes, for each element's outermost atoms, however deep those lie. Each is within a sphere whose radius is about 0.4 of its atom's shortest bond, so a change in that bond at the face changes the value by that alone.", "The cut breaks 35.4 Zr–V (3.06 to 3.12 Å), 8.8 V–V (2.60 Å) and 8.8 Zr–Zr (3.21 Å) bonds per nm², for the two new faces together.", "The slab is bare and stoichiometric. A learned potential (PET-OMat) chose its cut and starting positions, from which r²SCAN relaxed it. A reconstruction may have been missed, and no other thickness was tried.", "The remaining notes are on the crystal's structure and ground state.", "r²SCAN can give a metal moments that are too large, or that the real one lacks, and can choose the wrong order."], "caution": "Some of these results are doubtful; see the notes after them.", "structure": {"cell": {"a": 5.211, "c": 8.685}, "sites": [["Zr", "4f", "1/3", "2/3", 0.0649], ["V", "2a", 0, 0, 0], ["V", "6h", 0.8329, 0.6658, 0.25]], "relaxed_in": "r²SCAN", "starting_structure": "a calculated one from the Materials Project", "slab": {"atoms": 36, "thickness_A": 13.5, "surface_cell": {"a": 5.21, "b": 8.68, "gamma": 90.0}}}, "values": {"surface_energy_J_per_m2": 1.88, "work_function_eV": 3.73, "tensile_surface_stress_averaged_over_directions_N_per_m": 1.6, "outer_atoms_move_out_from_slab_middle_A": {"Zr": -0.12, "V": -0.04}, "moment_within_spheres_of_topmost_atoms_μB": {"V": 1.93}, "their_moment_within_spheres_in_the_crystal_μB": {"V": 0.95}}, "ground_state": {"method": "r²SCAN", "program": "dft", "energy_above_hull_meV_per_atom": 48, "magnetic_order": "ferrimagnetic", "kind_of_order_is_decided_in_this_method": false}, "notes_on_the_results": {"notes": ["The slab was started in the crystal's magnetic order, and no other was tried, but the spins of some V atoms near a face turned over.", "The remaining notes are on the crystal's structure and ground state.", "The magnetic order is undecided, since the lowest states are too close to rank with confidence."]}, "run_times": {"this_property": ["The learned potential PET-OMat, first guess at the structure, which DFT may not use (12 atoms): 14 s on 4 vCPUs (AMD EPYC).", "The learned potential PET-OMat, screening and relaxations of candidate slabs, 3 runs (at most 96 atoms): from 37 s (1 face) to 1.9 min (12 faces) on 16 vCPUs (Intel Xeon), summing to 3.6 min.", "r²SCAN relaxation in a fixed cell, with its SCF unconverged (36 atoms, 35 k-points, spin-polarised, cell with vacuum): 10 min on 16 vCPUs (AMD EPYC).", "r²SCAN relaxation in a fixed cell (36 atoms, 35 k-points, spin-polarised, cell with vacuum, 7 steps): 65 min on 32 vCPUs (AMD EPYC).", "r²SCAN relaxation in a fixed cell, 4 runs (spin-polarised, cell with vacuum): from 55 min (36 atoms, 28 k-points, 6 steps) to 2.1 h (72 atoms, 14 k-points, 8 steps) on 16 vCPUs (AMD EPYC), summing to 5.2 h.", "r²SCAN single point, 11 runs (spin-polarised): from 25 s (12 atoms, 968 k-points) to 9.7 min (72 atoms, 33 k-points, cell with vacuum) on 16 vCPUs (AMD EPYC), summing to 47 min.", "r²SCAN relaxation in a fixed cell (24 atoms, 49 k-points, spin-polarised, cell with vacuum, 6 steps): 1.8 min on 16 vCPUs (AMD EPYC).", "Together these used 135 vCPU-hours.", "These runs were for 6 cuts of its faces together."]}}